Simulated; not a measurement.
{"formula": "Mg3Pd4Sn2", "space_group": "P-3m1", "property": "electric field gradients and quadrupole couplings", "method": {"name": "r²SCAN", "program": "our DFT code", "known_error": "In our tests on 74 crystals, 83 quadrupole couplings of various elements lay typically 10% from the measured ones, and within 25% four times in five, though small ones can be far off."}, "notes": ["The gradients are for atoms at rest. Vzz is the tensor's principal value of largest size. A coupling is the size of eQVzz/h, for the isotope's tabulated quadrupole moment Q (Stone, IAEA, INDC(NDS)-0833, 2021). A site's number counts its element's sites in the structure's order.", "Spin–orbit coupling is left out, which can move the gradients at and beside Sn. In our tests it moved some heavy elements' by next to nothing, and Bi's in Bi₂Se₃ by over half."], "caution": "Some of these results are doubtful; see the notes after them.", "values": {"sites": {"Mg1": {"Vzz_1e21_V_per_m2": 0.53, "asymmetry": 0.0, "Vzz_axis": "along c (towards a neighbouring Pd)", "isotope": "25Mg", "quadrupole_coupling_size_MHz": 2.53, "highest_NQR_line_MHz": 0.76}, "Mg2": {"Vzz_1e21_V_per_m2": 0.42, "asymmetry": 0.0, "Vzz_axis": "along c (towards a neighbouring Pd)", "isotope": "25Mg", "quadrupole_coupling_size_MHz": 2.02, "highest_NQR_line_MHz": 0.606}, "Pd1": {"Vzz_1e21_V_per_m2": -5.03, "asymmetry": 0.0, "isotope": "105Pd", "quadrupole_coupling_size_MHz": 80.2, "highest_NQR_line_MHz": 24.1}, "Pd2": {"Vzz_1e21_V_per_m2": 0.25, "asymmetry": 0.0, "isotope": "105Pd", "quadrupole_coupling_size_MHz": 3.97, "highest_NQR_line_MHz": 1.19}, "Sn": {"Vzz_1e21_V_per_m2": 2.5, "asymmetry": 0.0}}}, "structure": {"cell": {"a": 4.531, "c": 8.652}, "sites": [["Mg", "1a", 0, 0, 0], ["Mg", "2d", "1/3", "2/3", 0.4241], ["Pd", "2c", 0, 0, 0.3349], ["Pd", "2d", "1/3", "2/3", 0.1059], ["Sn", "2d", "1/3", "2/3", 0.7851]], "relaxed_in": "r²SCAN", "starting_structure": "a calculated one from the Alexandria database"}, "ground_state": {"method": "r²SCAN", "program": "our DFT code", "energy_above_hull_meV_per_atom": 48, "magnetic_order": "none"}, "notes_on_the_results": {"notes": ["The gradient at Pd1 and Pd2 is what is left of large parts that cancel. In our repeats of gradients over 0.3 × 10²¹ V/m² that passed our other checks, our DFT code's and VASP's sizes differed by over a quarter at 3 of 36 sites of Pd and 12 of 55 of Pt.", "At Pd1, Pd2 and Sn, a coarser mesh of k-points may change the gradient by up to a quarter, or by 0.04 × 10²¹ V/m² where it is small."]}, "run_times": {"this_property": ["Our DFT code, r²SCAN single point with electric field gradients, 2 runs (9 atoms): 9 s (1,536 k-points) and 14 s (3,087 k-points) on 16 vCPUs (AMD EPYC)."]}}